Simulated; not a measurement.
{"step": "CH3CH2I* → CH3CHI* + H*", "covered_by": "CH2CHCH2*, 3 in the cell, or 2.9 a nm²", "face": "Ru(0001)", "about": "Part of a network of reactions for the thermal atomic layer deposition of Ru on itself. The slab was cut from the crystal at rev-vdW-DF2's lattice (a = 2.711, c = 4.276 Å), and is 6.4 Å thick, with its lowest 50% of atoms held. In rev-vdW-DF2's tests of this slab with Cl, CO and an adatom, a finer k-mesh than the energies' moved an energy of adsorption by up to 0.01 eV (0.5%), a wider cell (where the site was the same) by 0.01 eV (0.6%), and more held layers by 0.07 eV (3.3%), where the percentages are of those energies' mean size.", "method": "Plane-wave PAW DFT in our DFT code. rev-vdW-DF2 made the structures and vibrations, from starts that learned potentials proposed, and r²SCAN+rVV10, optB88-vdW and RPBE are single points on those structures. optB88-vdW is close kin to rev-vdW-DF2, so their agreement shows little. RPBE has no dispersion, so it binds large fragments too weakly, to the slab and to each other. A star marks what is adsorbed. Energies are electronic, with no zero-point energy unless they say so. PET-MAD ran with D3 dispersion. The slab is Ru64, with its lowest 32 atoms held, in a cell of 1.02 nm² by 25 Å, with a dipole correction. Its k-mesh is 2×2 shifted for structures and 3×3 shifted for energies, which are extrapolated from a Gaussian smearing of 0.2 eV. Each energy had a search for lower electronic states. rev-vdW-DF2's also tested for a magnet, and the other methods have spin only where it found one. In a bond or a structure the slab's atoms are marked (s) and the layer's (l), and z is from the slab's highest atom under the layer alone. Atoms count as bonded within 1.22 times the sum of their covalent radii plus 0.1 Å, and hollows of different stacking aren't told apart. Wavenumbers are with the slab held still, so by the reduced mass the stretch of a bond to one of its atoms is too low, by up to about half where that atom is much the lighter. The layer is held still too, so the stretch of a heavy atom's bond to one of its light atoms can be several times too low. The layer's copies are spectators, and whatever the equation names is added to them. Every structure has that same count, which stay whole on the slab but are arranged anew, and its energy is taken against the layer alone, as its own search arranged it, which needn't be the lowest way. What is added can squeeze the spectators into the rest of a small cell, which can cost more than on a wide face at this coverage. Only a metal atom that is added, bare or in a complex, may bond to spectators, and not if one of its ligands is their like. Any other bond to one counts as another species, and so as another step. Whether such a layer would form, or last at a process's temperature, isn't tested here. Each reactant and product is at its lowest found, in a cell of its own with the whole layer.", "the_layer_alone_in_rev-vdW-DF2": {"copies_by_their_bonds": {"C to 1 Ru (×3)": 2, "C to 1 Ru; C to 2 Ru (×2)": 1}}, "search": "The learned potential PET-MAD began 36 scans and 80 guesses with the bonds half made, and refined the lowest.", "known_errors": ["Against 15 barriers of small molecules on Ru, Rh, Ir and NiAl, derived from measurements (three are those of functionals that match molecular beams, one of them RPBE), the mean absolute error was 0.41 eV (46% of the mean size) in rev-vdW-DF2, 0.50 (55%) in r²SCAN+rVV10, 0.35 (39%) in optB88-vdW and 0.16 (18%) in RPBE. On average rev-vdW-DF2 put the 7 from the gas 0.56 eV (77%) too low, the 5 splittings on the surface 0.29 eV (31%) too low and the 3 recombinations 0.28 eV (22%) too high. In rev-vdW-DF2, 29 differences between them of over 0.2 eV (0.87 on average) were 58% off, and 86% had the right sign. So rev-vdW-DF2 missed our pass mark (0.2 eV and 25%, with differences under 50% off and 85% right in sign). RPBE met it. Trends between faces are barely tested. No measured case had a halogen, a precursor or a large ligand, or was on Mo or a silicide.", "That check is of clean faces. Among spectators only two values were checked, water's binding among O on Ru and CO's barrier to burning among O on Rh (with 0.44 of a layer, against the measured 0.5), and the mean absolute error was 0.18 eV (20% of the mean size) in rev-vdW-DF2, 0.33 (37%) in r²SCAN+rVV10, 0.18 (21%) in optB88-vdW and 0.27 (30%) in RPBE. These are too few for a pass.", "A lower arrangement may exist. A fragment that is no step's reactant has seldom had such a start.", "Of 161 random states and tops on covered faces, a search twice as long from another seed found one lower by over 0.1 eV for 29 (18%), by 1.12 eV at most, and only a higher one for 25. It found one for 1 of the 2 that had none.", "In 14 random cases with no spin in the narrower cells, VASP's r²SCAN+rVV10 gave the saddles' heights over their two ends within 0.008 eV of this program's on average (1.0% of their mean size), and 0.04 eV at worst."], "outcome": "Its barrier is unknown, which doesn't show that the step is slow. The search with the potential found no path from these reactants to these products. That may mean that the layer leaves it no room or reacts with it, or only that the search failed.", "reaction_energy_eV": {"covered": {"rev-vdW-DF2": 0.24, "r²SCAN+rVV10": 0.07, "optB88-vdW": 0.45, "RPBE": 0.93, "range": "0.86 eV, 204% of their mean size (0.38 eV without RPBE)", "signs": "agree"}}, "doubts": ["Some of these results are doubtful; see the notes after them."], "notes_on_the_results": {"doubts": ["In rev-vdW-DF2 2 of 5 starts of CH3CHI* didn't stay as they were. The lowest of those became CH3CH* + I*, 1.62 eV below the given state, which may be short-lived."]}, "run_times": ["a search for a fragment's layers with the learned potential PET-MAD (136 atoms): 3,846 s on 16 vCPUs (AMD EPYC).", "anneals by molecular dynamics, and relaxations with a learned potential, and not DFT (88 atoms): 125 s on one shared H100.", "relaxations with a learned potential, and not DFT (88 atoms): 2 s on one shared H100.", "rev-vdW-DF2 relaxation of a slab in our DFT code, 4 runs (88 atoms): 64 to 194 s each on 16 vCPUs (AMD EPYC).", "rev-vdW-DF2 single point on a slab in our DFT code, with a search for lower electronic states (88 atoms): 257 s on 16 vCPUs (AMD EPYC).", "a search for a fragment's poses with the learned potential PET-MAD (72 atoms): 176 s on 16 vCPUs (AMD EPYC).", "a search for a step's saddles with the learned potential PET-MAD, 2 runs (72 to 96 atoms): 2,262 to 2,659 s each on 16 vCPUs (AMD EPYC).", "a search for a fragment's poses among spectators with the learned potential PET-MAD (96 atoms): 293 s on 16 vCPUs (AMD EPYC)."]}